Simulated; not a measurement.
{"formula": "SrNi3In2", "space_group": "P6/mmm", "property": "optical response and colour of a metal", "method": {"name": "r²SCAN", "program": "dft", "known_error": "In our tests on 21 metals, its reflectance near 633 nm missed the measured one by 4 percentage points in the median, but by 19 to 28 in copper, TiN and AuAl₂, and in an earlier test by 38 in VN."}, "notes": ["The spectrum is that of independent particles, without local fields or spin–orbit coupling. The free electrons' damping isn't calculated, but taken as 0.1 eV. The transitions between bands are smeared by 0.1 eV, and their lifetimes, which would smooth peaks and dips, are left out.", "A reflectance is a flat surface's at normal incidence, and the colour is that of its mirror reflection in daylight. They and ε are means over polarisations. The film is free-standing and has that mean ε, and the sunlight is AM1.5G. The sphere is far smaller than the wavelength, and a value for a range is a mean over photon energy. The dip is the lowest clear local minimum from 390 to 750 nm, and its place is only rough.", "The lowest plasmon is taken as the first energy at which ε₁ rises through zero with an ε₂ under 2, or under 5 if that zero is sharp. The strongest peak of energy loss can lie far higher."], "values": {"unscreened_plasma_energy_of_free_electrons_eV": 4.23, "least_unscreened_plasma_energy_over_polarisations_eV": 2.35, "polarisation_of_plasmon_and_onset": "along c", "lowest_plasmon_eV": 6.91, "interband_onset_eV": null, "reflectance_percent": {"450 nm": 42, "550 nm": 41, "633 nm": 56, "650 nm": 58}, "permittivity_at_633_nm": {"ε1": -5.5, "ε2": 8.4}, "dip_in_reflectance": {"wavelength_nm": 500, "reflectance_percent": 36}, "interband_ε2": {"0.5 eV": 49, "0.75 eV": 47, "1 eV": 51, "1.25 eV": 22, "1.5 eV": 15, "2 eV": 7.8, "3 eV": 12, "5 eV": 6.1}, "plasmonic_quality_−ε1/ε2_at_633_nm": 0.66, "colour_CIELAB": {"L*": 72, "a*": 11, "b*": 3, "C*": 12}, "sunlight_absorbed_by_an_opaque_piece_percent": 40, "daylight_through_a_10_nm_film_percent": 50, "width_of_hyperbolic_range_eV": 0.0, "absorption_of_a_small_sphere_in_water_um2_per_um3": {"400 to 700 nm": 22, "700 to 1350 nm": 5.8}, "mean_interband_ε2_from_800_to_2500_nm": 37}, "structure": {"cell": {"a": 5.615, "c": 4.054}, "sites": [["Sr", "1a", 0, 0, 0], ["Ni", "3g", 0.5, 0, 0.5], ["In", "2c", "1/3", "2/3", 0]], "relaxed_in": "r²SCAN", "starting_structure": "a calculated one from the Alexandria database"}, "ground_state": {"method": "r²SCAN", "program": "dft", "energy_above_hull_meV_per_atom": 146, "magnetic_order": "none"}, "notes_on_the_results": {"notes": ["The free electrons' plasma energy is 4.23 eV (2.3 across c and 6.5 along c). The plasmon is given for light polarised along c, where the crystal conducts best. That polarisation's ε₁ first rises through zero at 2.68 eV, but with an ε₂ of 7.8 that is too damped to count as a plasmon. The lowest zero that is sharp, or has little loss, is the plasmon at 6.91 eV. By axis, the lowest plasmons are: none under 8 eV (a zero at 0.42 eV is too damped) across c and 6.91 eV (a zero at 2.68 eV is too damped) along c.", "Up to 8 eV, the mean ε₂ of the transitions between bands has a local peak of 12 at 3.2 eV. For light polarised along c, the ε₂ of the transitions between bands is already over 1 at 0.3 eV, the lowest energy that is looked at, so no onset is given. A clear window, in which it stays under 1 just above the plasmon, is looked for only where the plasmon lies under 5 eV.", "At 633 nm, by axis, ε is −2.3 + 8.6i across c and −12 + 8.0i along c. Depending on the polarisation, it reflects 46% across c and 75% along c, a contrast of 28 points by the unrounded values.", "Between 0.5 and 5 eV, a small sphere of it in water absorbs with its most prominent peak at 2.23 eV, where its cross-section for each volume is 24 μm² per μm³ and ε is −7.2 + 7.3i for the polarisation that absorbs most. By 5 eV that cross-section has risen further, to 82. The sphere's plasmon needs ε₁ near −3.5 and a small ε₂.", "From 2.13 eV to 2.67 eV, ε₁ is negative for one polarisation and positive for another, and that is the widest of several such stretches. But to count as hyperbolic it has to be larger in size than ε₂ in both, and no such range is 0.05 eV wide. Within that stretch it comes nearest at 2.43 eV, where ε is 4.6 + 6.0i across c and −5.0 + 6.7i along c."]}, "run_times": {"this_property": ["r²SCAN single point with independent-particle optics (6 atoms, 704 k-points, 99 bands, k·p interpolation between the k-points): 59 s on 4 vCPUs (AMD EPYC)."]}}